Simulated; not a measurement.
{"formula": "Y2SiO5", "space_group": "C2/c", "property": "the electronic and static permittivities, Born charges and optical vibrations at Γ", "method": {"name": "the dielectric response, starting from the crystal as relaxed in LDA", "program": "our DFT code", "run_in": "LDA", "as_run": ["Our DFT code calculated the response to a field and the vibrations at Γ by perturbation theory in LDA, for the relaxed crystal."], "by_quantity": ["birefringence: LDA, of the electrons alone, at long wavelengths; in size", "refractive index: LDA, of the electrons alone, at long wavelengths"], "in_general": "Perturbation theory gives the electronic permittivity and, except in most magnets, the Born charges. Where it can't take the ground state's functional, another stands in. Harmonic vibrations give the ions' part. Against measurements, r²SCAN's electronic permittivity was typically 5% off (HSE06's 2%), at worst 31% high or 66% low, and the top frequency 3%. Across 120 crystals, r²SCAN's static permittivity was typically 4% off below 20, and 21% above. Our DFT code gives the electrons' response and force constants. A repeat uses VASP. Our own scripts take slopes where runs give only forces or Berry phases, impose symmetry and sum rules, find the modes, and apply Gonze and Lee's formulas."}, "notes": ["Our DFT code calculated the response to a field and the vibrations at Γ by perturbation theory in LDA, for the relaxed crystal."], "structure": {"cell": {"a": 14.306, "b": 6.607, "c": 10.235, "beta": 122.3}, "sites": [["Y", "8f", 0.036, 0.2445, 0.462], ["Y", "8f", 0.1394, 0.1317, 0.8321], ["Si", "8f", 0.1818, 0.4085, 0.3105], ["O", "8f", 0.0191, 0.0969, 0.8996], ["O", "8f", 0.088, 0.5077, 0.1459], ["O", "8f", 0.117, 0.2076, 0.3164], ["O", "8f", 0.2029, 0.1456, 0.6731], ["O", "8f", 0.2006, 0.437, 0.9461]], "relaxed_in": "LDA", "starting_structure": "a measured one from the Crystallography Open Database"}, "values": {"electronic_permittivity": 3.59, "static_permittivity": 11.7, "refractive_index": 1.896, "birefringence": 0.032, "lowest_optical_vibration_at_Γ_in_cm⁻¹": 44, "highest_vibration_at_Γ_without_the_longitudinal_shift_in_cm⁻¹": 999, "highest_vibration_at_Γ_with_the_longitudinal_shift_in_cm⁻¹": 1057}, "notes_on_the_results": {"notes": ["Electronic permittivity ε∞, with the ions held: 3.55 along b, and from 3.55 to 3.67 in the plane of a and c, with a mean of 3.59. Well below the gap and above the vibrations, the mean gives a refractive index of 1.896, and the birefringence is 0.032.", "Born charges in e, as means over directions, with their range over an element's sites: Y +3.70 to +3.76, Si +3.23, O −2.38 to −2.06.", "Static permittivity, with the ions free and the cell held: 11.5 along b, and from 10.6 to 13.0 in the plane of a and c, with a mean of 11.7. Of the 8.13 that the ions add to the mean, 0.92 comes from the vibration at 244 cm⁻¹ (kinetic energy 51% O, 38% Y and 11% Si) and 0.88 from that at 44 cm⁻¹ (61% Y and 34% O). The polar vibrations' mean frequency, weighted by what each adds and taken over inverse squares, is 119 cm⁻¹.", "Optical vibrations at Γ, without the longitudinal shift, run from 44 to 999 cm⁻¹, and number 93. The lowest one's kinetic energy is 61% Y and 34% O, and the highest one's 60% O and 40% Si. With the field that a long polar wave brings, the highest frequency in any direction is 1057 cm⁻¹."]}, "run_times": {"this_calculation": ["Our DFT code, LDA DFPT Γ-point phonons, permittivity and Born charges with their ground state (32 atoms, 30 k-points): 6.3 min on 16 vCPUs (AMD EPYC)."]}}